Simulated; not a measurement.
{"material": "amorphous SiO₂/largely crystalline HfO₂ with an oxide layer of Y, at 3.6×10¹⁴ cations/cm²", "family": "thinner and thicker dipole layers between amorphous silica and largely crystalline hafnia", "design": {"dopant": "Y", "codopant": null, "share": 50, "cations": 4}, "added_cations_1e14_per_cm2": {"Y": 3.63}, "method": "Learned potentials made this structure. NEP89 quenched the two films, and PET-MAD relaxed them, and then, with every mass set to 25 u, melted the middle of the stack at 5000 K, held it at 3200 K for 4.5 ps, cooled it to 1400 K in 9 ps and then to 100 K, and relaxed it. r²SCAN at 500 eV (PAW, Γ point, dipole correction) then relaxed it for up to 12 steps, towards 0.12 eV/Å. Atoms tagged 0 stayed where the potentials put them, and those tagged 2 moved as one body. The undoped stacks' and crystalline oxides' values were calculated beforehand in the DFT code, with the same PAW files. A threshold shift is the vacuum step of a blank, which is the same stack with a layer of HfO₂, less this stack's. The blank's layer has as many cations as this one. What HSE06 adds to the blank is taken from a blank with eight. No cell was tested for whether bonds still join the silica to the hafnia.", "check_against_measurements": "At this dose the method failed its check. With La, Al and Y, mean shifts from the blank were 0.165 V off, where predicting no shift gives 0.166, though the three came out in the measured order. From the stack with no layer, which wasn't the check's zero, they were 0.05 V off. The measured values were interpolated or scaled from other doses, and the other elements and quantities are unchecked at this one. Measured with Y alone, in other stacks: −0.14 V for 0.1 nm of its oxide, and −0.22 V for 0.7 nm (Zheng et al., IEEE Transactions on Electron Devices, 2022).", "limits": "There is no silicon channel, gate metal or fixed charge, and the layer was put at the interface by hand. The potentials have no explicit long-range electrostatics. PET-MAD's energies favour large dipoles more than r²SCAN's do, so it probably exaggerates differences between layers. The slab's free faces can set its gap. The melt's height is fixed by an assumed volume for each oxide, which the added thickness mostly repeats.", "note": "This is one small glass. Its step scatters from glass to glass by 0.6 to 1.2 V, depending on the layer, so only the mean of many is a prediction. A state's shares are as the DFT code divides it among the atoms, and another division would give other shares.", "zero_of_the_shifts": "The blank only adds HfO₂ to HfO₂, which should shift nothing, yet its vacuum step lies 0.21 ± 0.05 V from that of the stack with no layer, for an unknown cause. So the zero of these shifts is unsure by about that much, and those from the blank were mostly more negative than the measured ones. This layer's mean shift is negative from the blank and positive from the stack with no layer, so the calculation doesn't show which way it moves a threshold.", "threshold_shift_of_all_cells_V": {"mean": -0.165, "standard_error": 0.071, "cells": 128, "mean_from_the_stack_with_no_layer": 0.048}, "r2SCAN": {"vacuum_step_hafnia_less_silica_eV": -0.987, "slab_gap_eV": 4.06, "highest_filled_state_shares": {"Si": 0.0, "O": 0.94, "Hf": 0.05, "Y": 0.0}, "lowest_empty_state_shares": {"Si": 0.01, "O": 0.42, "Hf": 0.37, "Y": 0.2}, "threshold_shift_V": -0.591, "largest_force_left_eV_per_angstrom": 0.086, "dopants": {"Y": {"effective_coordination_number": 5.29, "oxygen_bond_angstrom": 2.249, "share_of_its_oxygens_on_Si": 0.56, "share_of_its_oxygens_on_Hf": 0.67}}, "Si_O_Si_bridges": 39, "oxygens_on_one_Si": 18, "O_O_bonds": 0}, "structure_from_the_learned_potentials": {"cell_angstrom": [10.5, 10.5, 28.0], "elements": "Si O O O O Si O Si O O O O O O O O Si O O O O Si Si O Si Si Si Si O O O O O O O O O Si O O O Si Si O O O Si O Si Si Si Si O O Si O O O O O O O Si Si O O Si Si O Si O O O O O O O Hf O O O O O O Hf Hf Hf Hf Hf Hf Hf O O Hf Hf Hf Hf Hf Hf Hf Hf Hf Hf O O O O O Hf O O O Hf O O Hf O O O O O O O O O O O O O Hf O O Hf O O O O O Hf O O O O O O O O O Y Y Y Y O O", "tags": "0000011001100101111111111000100010000001101111100111010010010100111111102211121211121211122221211111122122122111212211122212221222112222111221121111111111", "positions_angstrom": [[9.438, 1.567, 7.441], [3.667, 6.087, 7.601], [10.252, 8.343, 5.821], [7.912, 2.169, 7.594], [0.241, 3.894, 8.722], [5.597, 8.651, 14.305], [10.413, 2.91, 16.959], [0.986, 3.529, 7.349], [6.335, 0.138, 7.356], [5.817, 5.589, 12.004], [3.859, 1.642, 10.383], [3.45, 8.221, 9.124], [4.907, 9.695, 5.464], [1.366, 2.271, 10.767], [9.073, 8.654, 8.32], [8.044, 2.138, 13.38], [2.473, 1.01, 10.839], [5.871, 2.514, 11.918], [0.659, 5.285, 10.914], [4.559, 9.848, 13.8], [2.059, 10.407, 14.926], [4.746, 5.514, 10.821], [7.323, 4.73, 15.402], [6.299, 5.994, 15.47], [10.079, 4.884, 9.814], [6.342, 1.71, 7.711], [2.511, 9.424, 8.534], [1.383, 8.343, 6.024], [7.945, 10.223, 12.402], [2.467, 2.821, 7.471], [5.47, 8.047, 7.404], [5.261, 2.635, 6.895], [8.875, 4.912, 15.181], [9.355, 0.16, 6.66], [1.267, 4.969, 6.675], [10.402, 2.577, 6.585], [9.43, 6.233, 9.061], [3.481, 10.419, 5.876], [10.253, 1.352, 8.835], [2.056, 10.334, 9.804], [5.25, 6.51, 9.643], [2.72, 5.62, 6.354], [6.473, 2.513, 13.419], [9.338, 3.516, 10.514], [6.12, 1.928, 9.302], [3.295, 5.77, 11.551], [2.57, 3.823, 15.418], [7.583, 8.795, 6.075], [6.082, 9.27, 6.54], [5.191, 2.532, 10.454], [2.934, 10.044, 13.626], [9.39, 7.794, 9.662], [2.229, 6.995, 5.59], [9.802, 1.205, 11.59], [9.071, 9.065, 6.732], [2.196, 9.582, 5.305], [1.624, 3.009, 14.407], [1.453, 8.596, 7.63], [3.56, 4.339, 5.688], [8.26, 7.993, 10.875], [3.37, 10.364, 7.516], [2.672, 0.608, 12.38], [4.518, 7.212, 8.413], [3.714, 2.834, 6.374], [6.864, 8.199, 13.294], [0.328, 8.148, 10.23], [8.935, 0.875, 12.924], [8.221, 8.618, 12.411], [5.56, 1.788, 14.475], [10.228, 2.126, 10.324], [4.716, 4.039, 10.136], [3.457, 1.497, 5.445], [0.27, 9.758, 20.668], [3.775, 1.984, 20.876], [9.384, 0.863, 18.474], [7.494, 6.506, 17.711], [1.842, 8.469, 18.936], [7.273, 0.511, 22.257], [5.544, 3.27, 18.945], [7.269, 9.757, 20.67], [3.88, 5.996, 16.92], [0.901, 5.762, 13.411], [2.055, 3.244, 19.073], [5.521, 6.918, 22.688], [9.066, 7.562, 17.321], [3.773, 0.51, 22.256], [7.084, 4.64, 18.634], [9.492, 1.283, 16.437], [0.44, 10.122, 18.64], [2.021, 8.349, 21.153], [9.022, 3.102, 21.172], [9.02, 4.476, 22.642], [2.023, 1.661, 22.692], [0.103, 5.918, 15.165], [5.522, 8.348, 21.152], [0.421, 4.236, 18.395], [5.08, 5.661, 13.819], [3.731, 4.51, 18.496], [0.412, 9.146, 14.649], [5.458, 7.28, 17.262], [3.73, 9.884, 18.561], [7.271, 5.768, 22.267], [3.771, 5.768, 22.266], [3.713, 8.478, 17.151], [9.021, 6.917, 22.688], [5.52, 9.722, 22.619], [5.389, 5.789, 18.797], [2.019, 4.476, 22.641], [5.523, 3.1, 21.173], [5.202, 0.594, 18.097], [6.991, 3.824, 16.709], [6.141, 8.719, 15.85], [0.271, 5.767, 22.266], [10.407, 6.191, 17.541], [3.77, 4.508, 20.687], [0.272, 0.511, 22.256], [7.568, 1.074, 16.642], [10.369, 9.813, 16.651], [8.977, 3.855, 19.038], [0.27, 4.509, 20.686], [5.521, 4.476, 22.641], [7.272, 4.51, 20.686], [2.004, 8.763, 13.152], [0.272, 1.986, 20.877], [9.024, 9.721, 22.62], [2.02, 6.917, 22.686], [2.134, 0.532, 18.382], [3.772, 7.232, 20.871], [0.271, 7.231, 20.869], [9.022, 8.347, 21.153], [1.594, 4.917, 16.212], [1.36, 7.568, 15.61], [2.023, 3.1, 21.172], [9.023, 1.66, 22.694], [7.271, 7.231, 20.87], [7.274, 1.986, 20.878], [3.52, 4.524, 14.215], [9.741, 8.413, 13.007], [2.219, 7.07, 17.351], [5.524, 1.66, 22.695], [2.023, 9.723, 22.621], [2.095, 5.68, 18.784], [9.061, 8.743, 18.931], [3.767, 9.756, 20.668], [9.396, 7.638, 15.397], [4.507, 7.441, 14.194], [5.63, 8.59, 18.922], [9.752, 0.479, 14.304], [7.263, 10.389, 18.544], [1.888, 4.067, 12.491], [1.417, 7.232, 11.744], [5.526, 2.075, 16.575], [3.582, 3.302, 16.618], [6.602, 4.069, 14.048]]}, "structure_after_r2SCAN": {"cell_angstrom": [10.5, 10.5, 28.0], "elements": "Si O O O O Si O Si O O O O O O O O Si O O O O Si Si O Si Si Si Si O O O O O O O O O Si O O O Si Si O O O Si O Si Si Si Si O O Si O O O O O O O Si Si O O Si Si O Si O O O O O O O Hf O O O O O O Hf Hf Hf Hf Hf Hf Hf O O Hf Hf Hf Hf Hf Hf Hf Hf Hf Hf O O O O O Hf O O O Hf O O Hf O O O O O O O O O O O O O Hf O O Hf O O O O O Hf O O O O O O O O O Y Y Y Y O O", "tags": "0000011001100101111111111000100010000001101111100111010010010100111111102211121211121211122221211111122122122111212211122212221222112222111221121111111111", "positions_angstrom": [[9.438, 1.567, 7.441], [3.667, 6.087, 7.601], [10.252, 8.343, 5.821], [7.912, 2.169, 7.594], [0.241, 3.894, 8.722], [5.662, 8.637, 14.228], [10.42, 2.838, 16.685], [0.986, 3.529, 7.349], [6.335, 0.138, 7.356], [6.014, 5.57, 11.886], [3.841, 1.65, 10.236], [3.45, 8.221, 9.124], [4.907, 9.695, 5.464], [1.406, 2.289, 10.698], [9.073, 8.654, 8.32], [8.037, 2.121, 13.256], [2.492, 1.018, 10.786], [5.8, 2.476, 11.842], [0.862, 5.329, 10.722], [4.601, 9.807, 13.716], [2.079, 10.363, 14.826], [4.901, 5.502, 10.75], [7.348, 4.656, 15.171], [6.356, 5.945, 15.262], [10.133, 4.923, 9.798], [6.342, 1.71, 7.711], [2.511, 9.424, 8.534], [1.383, 8.343, 6.024], [7.94, 10.248, 12.231], [2.467, 2.821, 7.471], [5.47, 8.047, 7.404], [5.261, 2.635, 6.895], [8.89, 4.803, 14.86], [9.355, 0.16, 6.66], [1.267, 4.969, 6.675], [10.402, 2.577, 6.585], [9.43, 6.233, 9.061], [3.481, 10.419, 5.876], [10.253, 1.352, 8.835], [2.045, 10.316, 9.802], [5.335, 6.527, 9.585], [2.72, 5.62, 6.354], [6.452, 2.438, 13.31], [9.423, 3.587, 10.574], [6.153, 1.905, 9.294], [3.506, 5.795, 11.577], [2.599, 3.727, 15.203], [7.583, 8.795, 6.075], [6.082, 9.27, 6.54], [5.169, 2.524, 10.375], [2.984, 10.043, 13.538], [9.41, 7.79, 9.639], [2.229, 6.995, 5.59], [9.861, 1.221, 11.534], [9.071, 9.065, 6.732], [2.196, 9.582, 5.305], [1.637, 2.973, 14.154], [1.453, 8.596, 7.63], [3.56, 4.339, 5.688], [8.247, 7.974, 10.798], [3.37, 10.364, 7.516], [2.761, 0.65, 12.318], [4.518, 7.212, 8.413], [3.714, 2.834, 6.374], [6.904, 8.222, 13.194], [0.348, 8.152, 10.188], [8.94, 0.864, 12.811], [8.233, 8.647, 12.297], [5.572, 1.674, 14.353], [10.265, 2.173, 10.295], [4.739, 4.045, 10.049], [3.457, 1.497, 5.445], [0.287, 9.596, 20.394], [3.792, 1.822, 20.602], [9.41, 0.736, 18.261], [7.555, 6.369, 17.482], [1.866, 8.327, 18.669], [7.29, 0.35, 21.983], [5.57, 3.138, 18.658], [7.286, 9.596, 20.396], [3.915, 5.844, 16.676], [0.992, 5.773, 13.198], [2.066, 3.11, 18.794], [5.538, 6.757, 22.414], [9.089, 7.459, 17.038], [3.79, 0.348, 21.981], [7.124, 4.524, 18.381], [9.488, 1.194, 16.255], [0.453, 9.977, 18.392], [2.038, 8.187, 20.878], [9.039, 2.94, 20.898], [9.037, 4.314, 22.367], [2.04, 1.5, 22.418], [0.126, 5.797, 14.921], [5.539, 8.187, 20.878], [0.435, 4.122, 18.151], [5.092, 5.637, 13.632], [3.742, 4.382, 18.252], [0.44, 9.082, 14.469], [5.483, 7.126, 17.035], [3.737, 9.732, 18.3], [7.288, 5.606, 21.993], [3.788, 5.607, 21.992], [3.752, 8.329, 16.886], [9.038, 6.756, 22.413], [5.537, 9.561, 22.345], [5.42, 5.662, 18.561], [2.036, 4.314, 22.367], [5.54, 2.939, 20.899], [5.214, 0.439, 17.883], [7.043, 3.733, 16.464], [6.263, 8.683, 15.758], [0.288, 5.606, 21.991], [10.411, 6.07, 17.276], [3.787, 4.347, 20.413], [0.289, 0.35, 21.981], [7.57, 0.993, 16.453], [10.306, 9.657, 16.432], [8.996, 3.715, 18.776], [0.288, 4.348, 20.412], [5.538, 4.315, 22.367], [7.289, 4.349, 20.412], [2.076, 8.781, 12.992], [0.289, 1.825, 20.603], [9.041, 9.559, 22.346], [2.037, 6.756, 22.412], [2.143, 0.378, 18.114], [3.789, 7.07, 20.596], [0.288, 7.07, 20.595], [9.039, 8.186, 20.878], [1.633, 4.834, 15.982], [1.371, 7.474, 15.381], [2.041, 2.939, 20.898], [9.04, 1.499, 22.42], [7.288, 7.07, 20.595], [7.291, 1.824, 20.604], [3.573, 4.443, 14.038], [9.766, 8.494, 12.846], [2.25, 6.932, 17.092], [5.542, 1.499, 22.42], [2.04, 9.562, 22.347], [2.112, 5.558, 18.541], [9.087, 8.584, 18.684], [3.784, 9.595, 20.393], [9.428, 7.489, 15.114], [4.586, 7.411, 14.144], [5.632, 8.435, 18.686], [9.762, 0.442, 14.168], [7.263, 10.192, 18.262], [1.986, 4.062, 12.312], [1.601, 7.247, 11.574], [5.543, 1.988, 16.446], [3.581, 3.168, 16.392], [6.534, 4.0, 13.884]]}, "run_times": ["melt and quench of 2 cells with the learned potential PET-MAD, 64 runs (154 atoms): 2,004 to 4,438 s each on 4 vCPUs (AMD EPYC, Intel Xeon).", "r²SCAN relaxation, 128 runs (154 atoms): 98 to 738 s each on 16 vCPUs (AMD EPYC, Intel Xeon).", "HSE06 single point, 4 runs (154 atoms): 364 to 607 s each on 16 vCPUs (AMD EPYC)."]}